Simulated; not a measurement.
{"formula": "Ti5Sb3", "space_group": "P6_3/mcm", "property": "Bader charges", "method": {"name": "r²SCAN, with Bader's analysis of the density", "program": "our DFT code", "known_error": "In our tests on over 100 crystals, our DFT code's and VASP's mean charges of an element differed by 0.01 e in the median, and by about 0.3 e at most, in perchlorates, where our DFT code's match a calculation with all the electrons."}, "notes": ["Sites are numbered by element in the order of the structure's list, and are given only where an element's atoms differ by 0.05 e or more.", "A Bader charge is not an oxidation state: in a salt it's usually smaller, and in an alloy it also counts how the atoms share the space.", "Our own script averages the atoms' charges, and gives any maximum of the density on a bond between two like atoms of a non-metal or metalloid to those atoms.", "Electrons between the atoms, as in an electride, count as an atom's unless the density has a maximum there.", "The values leave out spin–orbit coupling.", "The remaining notes are on the crystal's structure and ground state.", "r²SCAN can give a metal moments that are too large, or that the real one lacks, and can choose the wrong order."], "values": {"mean_charges_e": {"Ti": 1.03, "Sb": -1.72}, "charges_of_unlike_sites_e": {"Ti1": 0.97, "Ti2": 1.08}, "mean_basin_volumes_Å3": {"Ti": 13.1, "Sb": 28.8}}, "structure": {"cell": {"a": 8.042, "c": 5.425}, "sites": [["Ti", "4d", "1/3", "2/3", 0], ["Ti", "6g", 0.2572, 0, 0.25], ["Sb", "6g", 0.6164, 0, 0.25]], "relaxed_in": "r²SCAN", "starting_structure": "a guess, made by putting other elements into another crystal's structure, and relaxing or resizing it with learned potentials"}, "ground_state": {"method": "r²SCAN", "program": "our DFT code", "energy_above_hull_meV_per_atom": 18, "magnetic_order": "ferromagnetic"}, "notes_on_the_results": {"notes": ["The remaining notes are on the crystal's structure and ground state.", "The crystal lies 18 meV per atom above another structure of this formula, a measured one (COD 1527140) in space group Pnma."]}, "run_times": {"this_property": ["Our DFT code, r²SCAN single point with Bader charges (16 atoms, 324 k-points, spin-polarised): 42 s on 16 vCPUs (Intel Xeon)."]}}